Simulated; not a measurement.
{"series": "Loss of OH from Ga(OH)ₙ(NMe2)₃₋ₙ as a radical, in the gas", "what_changes": "the number of OH ligands, n", "about": "These values are gathered from the members' own records, and the series may have further members that aren't given here. A pair of members is compared in the methods that have both. The methods disagree on it if two put it in opposite orders, each by more than any stated margin, and it's otherwise too close to tell if one is within that margin. Signs are counted likewise. A percentage is null where the mean size is within the margin. Agreement between methods doesn't show that they're right.", "quantities": [{"quantity": "the reaction's enthalpy at 298 K, in kJ/mol", "methods_and_checks": ["Single points, in Gaussian bases, on PBE0-D3(BJ) structures, with shared vibrational and spin–orbit terms. CCSD(T) is in a triple-zeta basis, with MP2's correction to quadruple zeta. A member may never have been made. The check that follows covers only the members that are marked as within it. On 36 measured main-group bond enthalpies (nearly all to H, halogens or alkyls, and none of them to Ga or In), ωB97M-V is off by a mean of 10 kJ/mol (3.1%), and passes the marks that were set beforehand."], "members": [{"member": "Ga(NMe2)2(OH)", "ωB97M-V": 434.9, "PBE0-D3(BJ)": 419.9, "r²SCAN-D4": 414.2, "ωB97M(2)": 441.3, "CCSD(T)": 442.6}, {"member": "Ga(NMe2)(OH)2", "ωB97M-V": 426.8, "PBE0-D3(BJ)": 413.8, "r²SCAN-D4": 410.8, "ωB97M(2)": 432.7, "CCSD(T)": 435.9}, {"member": "Ga(OH)3", "ωB97M-V": 419.9, "PBE0-D3(BJ)": 408.4, "r²SCAN-D4": 405.2, "ωB97M(2)": 428.3, "CCSD(T)": 433.2}], "agreement": {"margin": 4.0, "all methods": {"on_each_member's_sign": {"agree": 3, "disagree": 0}, "on_each_pair's_order": {"agree": 1, "disagree": 0, "too_close_to_tell": 2}}, "PBE0-D3(BJ) against ωB97M-V": {"on_each_member's_sign": {"agree": 3, "disagree": 0}, "on_each_pair's_order": {"agree": 3, "disagree": 0}, "mean_difference": -13.2, "mean_absolute_difference_as_percent_of_the_mean_size": 3.1, "mean_absolute_difference_in_changes_between_members_as_percent_of_their_mean_size": 23.3}, "r²SCAN-D4 against ωB97M-V": {"on_each_member's_sign": {"agree": 3, "disagree": 0}, "on_each_pair's_order": {"agree": 2, "disagree": 0, "too_close_to_tell": 1}, "mean_difference": -17.1, "mean_absolute_difference_as_percent_of_the_mean_size": 4.0, "mean_absolute_difference_in_changes_between_members_as_percent_of_their_mean_size": 40.0}, "ωB97M(2) against ωB97M-V": {"on_each_member's_sign": {"agree": 3, "disagree": 0}, "on_each_pair's_order": {"agree": 3, "disagree": 0}, "mean_difference": 6.9, "mean_absolute_difference_as_percent_of_the_mean_size": 1.6, "mean_absolute_difference_in_changes_between_members_as_percent_of_their_mean_size": 16.7}, "CCSD(T) against ωB97M-V": {"on_each_member's_sign": {"agree": 3, "disagree": 0}, "on_each_pair's_order": {"agree": 2, "disagree": 0, "too_close_to_tell": 1}, "mean_difference": 10.0, "mean_absolute_difference_as_percent_of_the_mean_size": 2.3, "mean_absolute_difference_in_changes_between_members_as_percent_of_their_mean_size": 37.3}}}, {"quantity": "the length of the bond that breaks, in Å", "methods_and_checks": ["Relaxed in PBE0-D3(BJ), in the DFT code. On 33 measured gas-phase bond lengths, PBE0-D3(BJ) is off by a mean of 0.009 Å (0.5%), and passes the marks that were set beforehand."], "members": [{"member": "Ga(NMe2)2(OH)", "PBE0-D3(BJ)": 1.786}, {"member": "Ga(NMe2)(OH)2", "PBE0-D3(BJ)": 1.777}, {"member": "Ga(OH)3", "PBE0-D3(BJ)": 1.766}]}]}